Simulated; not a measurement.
{"formula": "Y3Pd2CuAl3", "space_group": "P-62m", "property": "electric field gradients and quadrupole couplings", "method": {"name": "r²SCAN", "program": "our DFT code", "known_error": "In our tests on 74 crystals, 83 quadrupole couplings of various elements lay typically 10% from the measured ones, and within 25% four times in five, though small ones can be far off."}, "notes": ["The gradients are for atoms at rest. Vzz is the tensor's principal value of largest size. A coupling is the size of eQVzz/h, for the isotope's tabulated quadrupole moment Q (Stone, IAEA, INDC(NDS)-0833, 2021).", "The gradient at Pd is what is left of large parts that cancel. In our repeats of gradients over 0.3 × 10²¹ V/m² that passed our other checks, our DFT code's and VASP's sizes differed by over a quarter at 3 of 36 sites of Pd and 12 of 55 of Pt."], "caution": "Some of these results are doubtful; see the notes after them.", "values": {"sites": {"Y": {"Vzz_1e21_V_per_m2": -2.6, "asymmetry": 0.37}, "Pd": {"Vzz_1e21_V_per_m2": 12.5, "asymmetry": 0.0, "isotope": "105Pd", "quadrupole_coupling_size_MHz": 199, "highest_NQR_line_MHz": 59.7}, "Cu": {"Vzz_1e21_V_per_m2": -2.33, "asymmetry": 0.0, "Vzz_axis": "along c", "isotope": "63Cu", "quadrupole_coupling_size_MHz": 12.4, "highest_NQR_line_MHz": 6.19}, "Al": {"Vzz_1e21_V_per_m2": 0.52, "asymmetry": 0.2, "isotope": "27Al", "quadrupole_coupling_size_MHz": 1.84, "highest_NQR_line_MHz": 0.547}}}, "structure": {"cell": {"a": 7.095, "c": 4.024}, "sites": [["Y", "3f", 0.4121, 0, 0], ["Pd", "2d", "1/3", "2/3", 0.5], ["Cu", "1a", 0, 0, 0], ["Al", "3g", 0.77, 0, 0.5]], "relaxed_in": "r²SCAN", "starting_structure": "a calculated one from the Open Quantum Materials Database"}, "ground_state": {"method": "r²SCAN", "program": "our DFT code", "energy_above_hull_meV_per_atom": 0, "magnetic_order": "none"}, "notes_on_the_results": {"notes": ["By Löwdin's projections, Cu's d orbitals hold 9.67 electrons, and dxy + dx²−y² − (dxz + dyz)/2 − dz² is +0.03, with z along the axis of Vzz. These counts move charge from anions to cations, so they compare only between sites with like neighbours, and to about 0.03 electron. A positive imbalance makes Vzz more positive, but uneven p orbitals, which aren't counted, often outweigh it.", "At Y, Pd and Al, a coarser mesh of k-points may change the gradient by up to a quarter, or by 0.04 × 10²¹ V/m² where it is small."]}, "run_times": {"this_property": ["Our DFT code, r²SCAN single point with electric field gradients (9 atoms, 2,880 k-points): 20 s on 16 vCPUs (AMD EPYC).", "Our DFT code, r²SCAN single point with electric field gradients (9 atoms, 1,296 k-points): 39 s on 4 vCPUs (AMD EPYC).", "Our DFT code, r²SCAN single point (9 atoms, 588 k-points): 25 s on 4 vCPUs (AMD EPYC).", "Together these used 9.6 vCPU-minutes."]}}